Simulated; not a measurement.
{"film": "hydrogenated amorphous silicon nitride (SiN:H) with 20% H", "guest": "Ti", "charge": "0", "method": "Plane-wave PAW DFT in our DFT code, at Γ, in fixed periodic cells with one added atom of the guest. Many starts were proposed by a learned potential, and r²SCAN found every structure here, with a cutoff of 330 eV, coarse grids and a held total spin. Energies are single points at those structures, with a free spin and the program's search for lower electronic states, in r²SCAN, r²SCAN+rVV10 and PBEsol at 570 eV, and in HSE06 and DD-PBE0 at 510 eV. (The cutoffs are smooth, and the program's warnings quote their upper ends, 10% higher.) Another method may prefer another site, spin or path than r²SCAN's. DD-PBE0 is PBE0 with 1/ε∞ of exact exchange, here 0.28. A full shell with a wide gap was tested for a magnetic state only in r²SCAN. There is no spin–orbit coupling, and no thermal or zero-point term. A cell's highest filled and lowest empty Kohn–Sham levels are given where they lie at the guest, shifted for its images, which can put them outside the gap.", "cells": "The film is modelled by 5 periodic cells, with no surface, which were chosen from 12 for a low energy and a wide gap. Each was built from chosen groups, with no dangling bond, by Wooten, Winer and Weaire's bond switching on our own rough springs, at a chosen 2.5 g/cm³, so its chemistry is assumed, and a deposited film has more defects. The learned potential PET-MAD-S 1.6 then relaxed each, with or without a brief anneal, and kept whichever of 40 or more local disturbances lowered it, and r²SCAN+rVV10 relaxed it to zero stress. This record uses 4 of them. Once relaxed, the fourth has one twofold N.", "check_against_measurements": "This film and charge haven't been checked. In the method's main check, which it missed, singly charged ions' barriers in SiO₂ and As₂Se₃ were about a quarter too low. Six looser comparisons were from 56% too low to 31% too high, and four disputed or doubtful measurements were missed by factors of 2 to 9.", "known_errors": "Cells' barriers scatter by a median 21% of their mean. A missed chain leaves a barrier too high, and a missed site too low. Searched twice as hard from another seed, 11 barriers under 2.8 eV moved by a mean of 7% (37% at worst). Higher ones are usually too high: 11 moved by a mean of 12% (39% at worst), mostly downwards. The RPA, at r²SCAN's structures, differed from 113 full shells' barriers by a mean of 4%, and VASP's r²SCAN from 14 barriers by 1%. In cells four times as large, 9 barriers at charge +1 moved by a mean of 1.4%, and 3 other saddles weren't found again. Real films have rarer and deeper traps, and other defects, than a few small cells do.", "film_alone": {"atoms_in_a_cell": {"Si": 44, "N": 62, "H": 26}, "density_g_per_cm3": 2.55, "r²SCAN_permittivity_at_Γ_as_a_median_of_three_cells": {"static": 6.71, "optical": 3.53}, "gap_at_Γ_eV": {"r²SCAN": 4.3, "r²SCAN+rVV10": 4.19, "PBEsol": 3.71, "HSE06": 5.17, "DD-PBE0": 6.19}, "flaws_summed_over_these_cells": {"N with 4 bonds": 1, "N with 2 bonds": 1}}, "definitions": "A cell's barrier is the highest top on the lowest chain of hops found that takes the guest from its lowest site to a site at least 10 Å away, and counts from the lowest site. The search, in r²SCAN, pulled the guest from the low sites in many directions, ran elastic bands between some of them, converged the saddles that mattered, and relaxed to both sides of each. The other methods were run only at the first site and r²SCAN's one or two highest tops, so they can miss their own highest. It's that atom's own barrier, with no field and no other defect. The charge is the whole cell's, and the barrier has no correction for its images. The film's strain energy is that of its atoms as they stand, with the guest taken away, over the untouched film. Its lasting change compares the last site with the first, each emptied and relaxed. Two of the film's atoms count as bonded up to 0.33 Å over their covalent radii's sum, unless both are Si, Ge, B or P and they share two or more N, O or C neighbours. A bond is listed as broken or made only if their distance also changes by over 0.5 Å, and a metal's contacts with metals, Si or Ge aren't listed.", "this_charge's_mean_energy_over_the_stablest_at_mid-gap_eV": {"r²SCAN": 0.0, "HSE06": 0.29}, "methods_spread_percent_of_r²SCAN's": 4, "methods_agree_on_the_cells'_order": true, "rates": {"about": "log₁₀ of the rate a second of such a move, from each method's mean barrier, with an assumed prefactor of 10¹³ a second, no field, and the film and the charge unchanged. An error of 0.2 eV is 1.5 powers of ten at 400 °C.", "100 °C": {"r²SCAN": -36.0, "r²SCAN+rVV10": -36.0, "PBEsol": -34.3, "HSE06": -35.8, "DD-PBE0": -35.9, "r²SCAN's_slowest_and_fastest_cells": [-45.7, -20.7]}, "400 °C": {"r²SCAN": -14.2, "r²SCAN+rVV10": -14.2, "PBEsol": -13.2, "HSE06": -14.0, "DD-PBE0": -14.1, "r²SCAN's_slowest_and_fastest_cells": [-19.5, -5.7]}}, "by_cell": {"cell 1": {"search": "10 paths that a learned potential proposed, 549 pulls (51 of them drawing together atoms of the film that had lost a bond) and 25 bands met 257 sites and 58 converged saddles, in 22,147 force calls, of which the last 3,904 gained little or nothing.", "r²SCAN": {"lowest_site": {"film's_bonds_changed": {"broken": {"Si–N": 1, "N–H": 1}, "made": {"Si–H": 1}}, "neighbours_Å": "H 1.88, N 2.11, N 2.21, N 2.23, N 2.32, N 2.33", "guest's_Bader_charge_e": 1.5, "cell's_moment_μB": 2.0, "guest's_Hirshfeld_moment_μB": 1.48, "highest_filled_level": {"over_the_film's_valence_edge_eV": 2.2, "share_on_the_guest": 0.74}, "lowest_empty_level": {"over_the_film's_valence_edge_eV": 3.43, "share_on_the_guest": 0.66}, "film's_strain_energy_eV": 5.07}, "highest_top": {"distance_from_the_lowest_site_Å": 7.5, "film's_bonds_changed_since_then": {"broken": {"Si–N": 1}}, "neighbours_Å": "N 2.17, N 2.19, N 2.22, N 2.26, N 2.35, N 2.40", "guest's_Bader_charge_e": 1.57, "cell's_moment_μB": 2.0, "guest's_Hirshfeld_moment_μB": 1.45, "highest_filled_level": {"over_the_film's_valence_edge_eV": 2.44, "share_on_the_guest": 0.75}, "lowest_empty_level": {"over_the_film's_valence_edge_eV": 3.79, "share_on_the_guest": 0.65}, "film's_strain_energy_eV": 7.75}, "hops": [{"top_eV": 1.85, "neighbours_at_the_top_Å": "H 1.91, N 2.11, N 2.14, N 2.29, Si 2.49, N 2.52", "next_site_eV": 1.31, "neighbours_there_Å": "H 1.99, H 1.99, N 2.13, N 2.32, N 2.32, N 2.38", "guest_moves_Å": 2.1, "film's_largest_move_Å": 0.4}, {"top_eV": 1.97, "neighbours_at_the_top_Å": "H 1.84, N 2.21, N 2.26", "next_site_eV": 1.24, "neighbours_there_Å": "H 1.84, N 2.12, H 2.13, N 2.42, N 2.54", "guest_moves_Å": 2.9, "film's_largest_move_Å": 1.2, "lesser_sites_passed": 1}, {"top_eV": 1.67, "neighbours_at_the_top_Å": "H 1.97, N 2.13, H 2.34, N 2.38, H 2.38", "next_site_eV": 0.75, "neighbours_there_Å": "N 2.23, N 2.30, N 2.40, N 2.41, H 2.48, N 2.67, Si 2.67", "guest_moves_Å": 2.9, "film's_largest_move_Å": 1.3, "lesser_sites_passed": 2}, {"top_eV": 1.41, "next_site_eV": 0.88, "neighbours_there_Å": "N 2.10, N 2.15, H 2.15, N 2.17, N 2.17, N 2.42", "guest_moves_Å": 3.0, "film's_largest_move_Å": 1.2, "lesser_sites_passed": 2}, {"top_eV": 1.36, "next_site_eV": 0.05, "neighbours_there_Å": "N 2.15, N 2.17, N 2.17, N 2.19, N 2.39", "guest_moves_Å": 0.2, "film's_largest_move_Å": 2.4}, {"top_eV": 2.5, "neighbours_at_the_top_Å": "N 2.17, N 2.19, N 2.22, N 2.26, N 2.35, N 2.40", "next_site_eV": 0.31, "neighbours_there_Å": "N 1.88, N 2.00, N 2.15, N 2.45, N 2.80, Si 2.92", "guest_moves_Å": 3.6, "film's_largest_move_Å": 2.0, "lesser_sites_passed": 2}], "film's_bonds_changed_at_the_end": {"broken": {"Si–N": 2}, "made": {"Si–N": 1}}, "lasting_change_in_the_film_eV": 1.7}}, "cell 2": {"search": "4 paths that a learned potential proposed, 402 pulls (151 of them drawing together atoms of the film that had lost a bond) and 2 bands met 259 sites and 31 converged saddles, in 17,434 force calls, of which the last 7,667 gained little or nothing.", "r²SCAN": {"lowest_site": {"film's_bonds_changed": {"broken": {"Si–N": 1, "N–H": 2}, "made": {"Si–H": 1}}, "neighbours_Å": "H 1.65, N 1.94, N 1.95, N 2.02, N 2.33", "guest's_Bader_charge_e": 2.02, "cell's_moment_μB": 0, "lowest_empty_level": {"over_the_film's_valence_edge_eV": 3.17, "share_on_the_guest": 0.69}, "film's_strain_energy_eV": 11.13}, "highest_top": {"distance_from_the_lowest_site_Å": 1.1, "film's_bonds_changed_since_then": {"broken": {"Si–H": 1}, "made": {"N–H": 2}}, "neighbours_Å": "H 1.67, N 1.92, N 2.06, Si 2.40, N 2.62", "guest's_Bader_charge_e": 1.69, "cell's_moment_μB": 0, "highest_filled_level": {"over_the_film's_valence_edge_eV": 1.55, "share_on_the_guest": 0.31}, "lowest_empty_level": {"over_the_film's_valence_edge_eV": 3.4, "share_on_the_guest": 0.7}, "film's_strain_energy_eV": 9.71}, "hops": [{"top_eV": 2.74, "next_site_eV": 0.59, "guest_moves_Å": 1.0, "film's_largest_move_Å": 4.2, "lesser_sites_passed": 2}, {"top_eV": 3.68, "neighbours_at_the_top_Å": "H 1.67, N 1.92, N 2.06, Si 2.40, N 2.62", "next_site_eV": 2.17, "neighbours_there_Å": "H 1.67, N 1.90, N 2.02, Si 2.41, N 2.41, N 2.78", "guest_moves_Å": 1.6, "film's_largest_move_Å": 1.7, "lesser_sites_passed": 3}, {"top_eV": 3.18, "neighbours_at_the_top_Å": "H 1.69, N 1.93, N 2.02, Si 2.48, N 2.91", "next_site_eV": 1.29, "neighbours_there_Å": "N 1.91, H 1.95, N 1.99, N 2.10, N 2.39", "guest_moves_Å": 1.7, "film's_largest_move_Å": 2.2, "lesser_sites_passed": 2}, {"top_eV": 3.63, "neighbours_at_the_top_Å": "H 1.90, N 1.92, N 1.95, N 2.56, N 2.61", "next_site_eV": 0.91, "neighbours_there_Å": "H 1.65, H 1.68, N 1.96, H 1.97, N 1.98", "guest_moves_Å": 5.6, "film's_largest_move_Å": 2.2, "lesser_sites_passed": 13}, {"top_eV": 2.4, "neighbours_at_the_top_Å": "H 1.73, H 1.85, N 1.94, H 1.98", "next_site_eV": 1.56, "neighbours_there_Å": "H 1.71, H 1.91, N 2.01, N 2.14", "guest_moves_Å": 0.2, "film's_largest_move_Å": 2.4}, {"top_eV": 1.81, "neighbours_at_the_top_Å": "H 1.76, H 1.87, N 1.94", "next_site_eV": 1.04, "neighbours_there_Å": "H 1.77, H 1.87, N 1.97, N 2.24, N 2.29", "guest_moves_Å": 2.9, "film's_largest_move_Å": 1.3}], "film's_bonds_changed_at_the_end": {"broken": {"Si–H": 1, "N–H": 1}, "made": {"Si–N": 1, "N–H": 2}}, "lasting_change_in_the_film_eV": -0.47}}, "cell 3": {"search": "6 paths that a learned potential proposed, 1381 pulls (600 of them drawing together atoms of the film that had lost a bond) and 21 bands met 585 sites and 105 converged saddles, in 53,893 force calls, of which the last 14,789 gained little or nothing.", "r²SCAN": {"first_site": {"film's_bonds_changed": {"broken": {"Si–N": 4, "Si–H": 1}, "made": {"Si–Si": 1, "Si–N": 2, "Si–H": 1}}, "neighbours_Å": "N 1.97, N 1.98, N 2.01, N 2.30, Si 2.58, N 2.78", "guest's_Bader_charge_e": 1.92, "cell's_moment_μB": 0, "highest_filled_level": {"over_the_film's_valence_edge_eV": 0.47, "share_on_the_guest": 0.26}, "lowest_empty_level": {"over_the_film's_valence_edge_eV": 2.8, "share_on_the_guest": 0.74}, "film's_strain_energy_eV": 8.65}, "highest_top": {"distance_from_the_lowest_site_Å": 0.9, "film's_bonds_changed_since_then": {"broken": {"Si–Si": 1, "Si–N": 1, "Si–H": 1}, "made": {"Si–N": 3, "Si–H": 1}}, "guest's_Bader_charge_e": 1.37, "cell's_moment_μB": 2.0, "guest's_Hirshfeld_moment_μB": 1.46, "highest_filled_level": {"over_the_film's_valence_edge_eV": 2.97, "share_on_the_guest": 0.72}, "film's_strain_energy_eV": 5.51}, "hops": [{"top_eV": 3.98, "next_site_eV": 2.56, "neighbours_there_Å": "N 1.93, N 1.97, N 2.12, N 2.24, Si 2.47", "guest_moves_Å": 2.2, "film's_largest_move_Å": 2.7, "lesser_sites_passed": 5}, {"top_eV": 3.63, "neighbours_at_the_top_Å": "H 1.81, N 1.83, N 1.91, N 2.14, N 2.27, Si 2.50, N 2.71", "next_site_eV": 2.18, "neighbours_there_Å": "N 1.75, N 1.93, N 2.05, H 2.08, N 2.37", "guest_moves_Å": 0.2, "film's_largest_move_Å": 2.8}, {"top_eV": 3.71, "neighbours_at_the_top_Å": "N 1.84, N 1.93, N 2.13, N 2.55, Si 2.72, N 2.84, N 2.90", "next_site_eV": 1.96, "neighbours_there_Å": "N 1.75, H 1.75, H 2.11, N 2.19, Si 2.43, N 2.53", "guest_moves_Å": 1.9, "film's_largest_move_Å": 2.5, "lesser_sites_passed": 5}, {"top_eV": 3.64, "next_site_eV": 1.59, "neighbours_there_Å": "N 1.97, N 2.03, N 2.07, N 2.08, Si 2.50", "guest_moves_Å": 3.8, "film's_largest_move_Å": 2.6, "lesser_sites_passed": 6}, {"top_eV": 3.89, "neighbours_at_the_top_Å": "N 1.77, N 1.91, N 2.15, Si 2.51", "next_site_eV": 2.51, "neighbours_there_Å": "N 1.83, N 1.90, N 2.08, Si 2.46", "guest_moves_Å": 1.3, "film's_largest_move_Å": 1.9, "lesser_sites_passed": 2}, {"top_eV": 3.98, "neighbours_at_the_top_Å": "N 1.94, N 2.06, Si 2.30, N 2.32, Si 2.45", "next_site_eV": 2.55, "neighbours_there_Å": "H 1.73, N 2.17, N 2.23, H 2.29, N 2.49, N 2.86", "guest_moves_Å": 4.4, "film's_largest_move_Å": 1.8, "lesser_sites_passed": 4}], "film's_bonds_changed_at_the_end": {"broken": {"Si–Si": 1, "Si–N": 2, "Si–H": 2}, "made": {"Si–N": 4, "Si–H": 2}}, "lasting_change_in_the_film_eV": -5.13}}}, "doubts": ["Some of these results are doubtful; see the notes after them."], "notes_on_the_results": {"doubts": ["In cell 1 the guest leaves the film damaged, so a lower way probably exists, which may be a collective one.", "In the single step over the highest top in cell 1, one of the film's atoms moves 1.8 Å, and the guest only 0.5 Å. That may be what frees the guest, or a lower chain may avoid it.", "At the highest top in cell 3, the state in r²SCAN, r²SCAN+rVV10, PBEsol, HSE06 and DD-PBE0 has a moment of about 2 μB, but the structure was found with 0.", "In cell 3 the single points put the barrier far from the search's own, so an electronic state probably differs."]}, "run_times": ["further relaxations at one charge, in r²SCAN at the searches' cutoff, in our DFT code, 4 runs (133 atoms): 99 to 159 s each on one H100.", "a stretch of the search for hops, in r²SCAN at the searches' cutoff, in our DFT code, 10 runs (133 atoms): 352 to 3,935 s each on one H100.", "searches for saddles and their ends with a learned potential, and not DFT, 8 runs (133 atoms): 497 to 862 s each on one shared H100.", "saddles from proposed paths, in r²SCAN at the searches' cutoff, in our DFT code, 4 runs (133 atoms): 168 to 539 s each on one H100.", "bands that could complete a lower chain, in r²SCAN at the searches' cutoff, in our DFT code, 4 runs (133 atoms): 17 to 101 s each on one H100.", "single points in r²SCAN, with the search for lower states, in our DFT code, 16 runs (132 to 133 atoms): 133 to 1,105 s each on 8 vCPUs (AMD EPYC, AMD EPYC 9755, Intel Xeon 6975P-C).", "single points in r²SCAN, then r²SCAN+rVV10, then PBEsol, with the search for lower states, in our DFT code, 11 runs (133 atoms): 133 to 651 s each on 8 vCPUs (AMD EPYC, AMD EPYC 9755, Intel Xeon 6975P-C, Intel Xeon Platinum 8488C).", "single points in HSE06, then DD-PBE0, with the search for lower states, in our DFT code, 11 runs (133 atoms): 29 to 44 s each on one H100.", "relaxations of the film with the guest taken out, in r²SCAN at the searches' cutoff, in our DFT code, 4 runs (132 atoms): 166 to 278 s each on 4 vCPUs (AMD EPYC, AMD EPYC 9755)."]}